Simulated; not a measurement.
{"what": "the Cl 2p, Si 2p and N 1s XPS lines at a defect", "defect": "a vacancy of N", "passivant": "Cl", "place": "1.1 Å into the amorphous SiO₂ from interface 1, Si₃N₄ under SiO₂", "stack": "SiO₂ on Si₃N₄", "model": "The clean cell has 264 atoms and is 11.3 × 11.3 Å in the plane. It repeats 14 Å of amorphous Si₃N₄ and 12 Å of amorphous SiO₂, with no vacuum. The two glasses are one small, fully bonded network, of about 2.8 g/cm³ in the nitride and 2.3 in the oxide. 7% of the nitride's atoms are H, which its band edges and permittivity leave out. The cell is one of 48 networks that were annealed by switching bonds under a model of springs, with 11 H atoms on chosen sorts of site. The learned potential PET-MAD relaxed the lowest, and r²SCAN chose among eight for a low energy, a clean gap and a usual density. The cell was aged until 47 anneals and pushes with PET-MAD proposed nothing that r²SCAN put 0.01 eV lower. r²SCAN then relaxed its atoms and its period. A real interface has many local structures, and this is only one.", "method": "XPS binding energies by ΔSCF in VASP 6.6.1, with plane waves to 420 eV and PAW potentials, in the screened hybrid HSE06, the meta-GGA r²SCAN and the GGA PBEsol, each self-consistent. A binding energy is the total energy with one core electron taken from one atom, less the ground state's, with the atoms held. The valence electrons relax about the hole. The hole is spherical and has no spin, and the other core electrons are frozen, so there are no multiplets, spin–orbit splittings, satellites or widths. The structures were relaxed beforehand in our DFT code's HSE06. The runs have the one k-point (¼, ¼, ¼). The electron leaves the cell, and the hole's periodic images are removed by this study's own solution of Komsa and Pasquarello's model, with the layers' calculated optical permittivities. That leaves a lone hole at its nearest interface, with the thick layer on each side going on for ever, and with any layer of under 8.5 Å between them as it is. No layer has free carriers. The defect has the lowest form that a search found near its site, from starts that were built by rule or proposed by learned potentials. It's named as it was built, and its bonds show what it became. Only a few of the added and near atoms have a hole. Most near ones were picked for a bond to an added atom or for the largest change of their potential in our DFT code, so they aren't typical. Each charge has the spin that a search for lower electronic states found in our DFT code, and keeps it with the hole. Of the charges that stayed at the defect, those given are up to three that HSE06 has lowest as the Fermi level crosses the gap of amorphous Si₃N₄, with the one at its top, and the neutral one of a bare O vacancy. None under −4 was tried, and those over +4 only for some impurities and added protons. The defect's own images are removed by that model too, with static permittivities, and its cell is lined up with the clean stack at the far atoms. The PAW files are Cl_GW, H, N, O and Si_GW. VASP's warning from BRMIX comes once, as a charged cell's run starts from neutral atoms' densities, and is harmless there. Where mixing didn't settle, a run went on by direct minimisation, and any error from FEXCP is that first try's.", "known_errors": "Against measurements, this study's HSE06 values (r²SCAN's at metals) were off on average by 0.32 eV (28.4%) in 55 shifts of atoms at interfaces or defects (with the right sign in 50 of the 51 of 0.3 eV or more), 0.33 eV (12.1%) in 16 shifts between layers (with the right sign in 16 of the 16 of 0.3 eV or more) and 0.42 eV (42% of a typical shift of 1 eV) in 38 lines counted from another element's or from a metal's Fermi level. Our marks are 25% with nine right signs in ten for each of the first two groups, and 0.5 eV for the third. By those, the first misses. Without GeO₂'s values, whose miss led us to change Ge's PAW file, the first group was 0.29 eV (26.6%) off, and the first misses. 49 more measured values have no calculated one. A measured peak's assignment to a bonding is itself often inferred, and some were measured on another shell, as Ga's and Ge's 3d. Of the shifts in the first two groups, Si's 36 were 0.20 eV (10.8%) off. As a test of the frozen core, HSE06's shifts between gas molecules were set against all-electron ΔSCF in PySCF: Cl 2p was, on average over 2 shifts, 0.04 eV (4%) too large; Si 2p was, on average over 5 shifts, 0.26 eV (12%) too large; N 1s was, on average over 5 shifts, 0.07 eV (2%) off. In r²SCAN, a cell of twice the area moved six shifts in three clean stacks by up to 0.04 eV (4% of a shift of 1 eV), and a 4 × 4 mesh of k-points by up to 0.01. A shift between two layers includes this model's interface dipole. Its error can only be judged from the band offsets, which have the functional's own error too. In our DFT code's HSE06 its barrier for holes from amorphous Si₃N₄ into amorphous SiO₂, as a mean over its interfaces, is 0.28 eV (11%) under one laboratory's measurement. Over this study's defects the size checks average 0.02, 0.03 and 0.07 eV at charges 0, ±1 and ±2 (about 9, 3 and 6% of the initial-state changes), though far-reaching forms have none. At ±3 and ±4, where few have one, the correction for the defect's images averages 0.4 eV (25%). No higher charge has one, so those are the least sure. ", "notes": ["With the defect in charge +2, Si108 lies 1.4 Å from its own site in the clean stack.", "With the defect in charge 0, Si108 lies 1.4 Å from its own site in the clean stack."], "conventions": "A shift is positive where the binding energy is higher, and counts from a layer's mean line in the clean stack: Si 2p and N 1s from that of the amorphous Si₃N₄. A mean line is that of the layer's regular inner atoms, with their mean initial state and the mean screening of up to three of them. A shift's initial-state part is that of the core's Kohn–Sham level in the ground state, and its final-state part is the rest, which comes from how the hole is screened. Each binding energy is calculated as a difference from the same line in a gas, and put on an absolute scale by the measured Cl 2p₃/₂ at 207.22 eV in HCl (as given in Jolly, Lawrence Berkeley Laboratory report LBL-2565, 1974, on an old scale that is probably about 0.2 eV low), Si 2p at 107.3 eV in SiH₄ (as given in Ozaki, arXiv:1607.05544, 2016) and N 1s at 405.56 eV in NH₃ (as given in Huang, J. Chem. Theory Comput., 20, 7990, 2024). A shift uses no measured value. The valence edge of amorphous Si₃N₄ is its bulk's, at the layer's middle in the clean stack, in each functional's own bands, and a crystal's includes spin–orbit coupling. Its distance from this cell's last filled level is our DFT code's, with r²SCAN's for PBEsol. A measurement from the Fermi level is higher by that level's height over the edge. An IAO charge is an atom's charge in our DFT code's intrinsic atomic orbitals, in HSE06, without the hole. Atoms keep their numbers in the clean stack. A depth counts from the plane that divides two layers, which an interface's own atoms can lie on either side of. Both interfaces are Si₃N₄ under SiO₂. Added atoms follow the last. A change is an atom's binding energy with the defect, less its own in the clean stack. Places in Å count from the defect's centre, with z across the layers.", "mean_lines_of_the_clean_stack": [{"line": "Si 2p", "layer": "amorphous Si₃N₄", "inner_atoms": 32, "of_which_a_hole_counts_in_the_mean": 3, "shift_eV": "the zero", "Si 2p binding energy from the valence edge of amorphous Si₃N₄, eV": {"HSE06": 100.42, "r²SCAN": 100.98, "PBEsol": 101.09}, "standard_deviation_of_their_initial_state_shifts_in_PBEsol_eV": 0.3, "slope_of_the_layer's_initial_state_shifts_along_z_in_PBEsol_eV_per_nm": 0.0, "part of the line that is screening by the other layers, in the continuum model, eV": 0.04}, {"line": "N 1s", "layer": "amorphous Si₃N₄", "inner_atoms": 42, "of_which_a_hole_counts_in_the_mean": 3, "shift_eV": "the zero", "N 1s binding energy from the valence edge of amorphous Si₃N₄, eV": {"HSE06": 395.91, "r²SCAN": 396.47, "PBEsol": 396.85}, "standard_deviation_of_their_initial_state_shifts_in_PBEsol_eV": 0.38, "slope_of_the_layer's_initial_state_shifts_along_z_in_PBEsol_eV_per_nm": 0.0, "part of the line that is screening by the other layers, in the continuum model, eV": 0.05}, {"line": "Si 2p", "layer": "amorphous SiO₂", "inner_atoms": 17, "of_which_a_hole_counts_in_the_mean": 3, "shift_eV": {"HSE06": 1.57, "r²SCAN": 1.61, "PBEsol": 1.51}, "Si 2p binding energy from the valence edge of amorphous Si₃N₄, eV": {"HSE06": 101.99, "r²SCAN": 102.59, "PBEsol": 102.6}, "standard_deviation_of_their_initial_state_shifts_in_PBEsol_eV": 0.21, "slope_of_the_layer's_initial_state_shifts_along_z_in_PBEsol_eV_per_nm": 0.02, "part of the line that is screening by the other layers, in the continuum model, eV": -0.1}], "the_same_atoms_in_the_clean_stack": [{"atom": "Si108", "place": "0.5 Å into the amorphous Si₃N₄ from interface 1", "bonds_angstrom": {"O255": 1.622, "N32": 1.711, "N34": 1.744, "N67": 1.767}, "iao_charge": 1.57, "Si 2p shift, eV": {"HSE06": 0.61, "r²SCAN": 0.62, "PBEsol": 0.57}, "parts_of_PBEsol's_shift_eV": {"initial_state": 0.28, "final_state": 0.29}}, {"atom": "N45", "place": "0.9 Å into the amorphous SiO₂ from interface 1", "bonds_angstrom": {"Si110": 1.725, "Si125": 1.726, "Si146": 1.78}, "bond_angles_degrees": [102, 111, 139], "iao_charge": -1.13, "N 1s shift, eV": {"HSE06": 0.52, "r²SCAN": 0.52, "PBEsol": 0.48}, "parts_of_PBEsol's_shift_eV": {"initial_state": 0.14, "final_state": 0.34}}], "with_the_defect": [{"charge": "+2", "net_spin_moment_mu_B": 0, "Fermi levels at which our DFT code's HSE06 has it lowest of the charges that stayed at the defect, in eV over the valence edge of amorphous Si₃N₄ where that layer comes nearest, in a gap of 4.44 eV": [0.0, 1.58], "place": "1.9 Å into the amorphous SiO₂ from interface 1", "new_bonds_angstrom": {"N23–Si108": 1.78, "Si114–Cl265": 2.12, "Si146–Cl265": 2.2}, "broken_bonds_angstrom": {"N23–Si188": 3.56}, "atoms_with_a_hole": [{"atom": "Cl265", "which": "added", "place": "1.9 Å into the amorphous SiO₂ from interface 1", "bonds_angstrom": {"Si114": 2.125, "Si146": 2.201}, "bond_angles_degrees": [102], "iao_charge": -0.09, "Cl 2p₃/₂ binding energy from the valence edge of amorphous Si₃N₄, eV": {"HSE06": 200.87, "r²SCAN": 201.46, "PBEsol": 201.51}}, {"atom": "Si108", "which": "3.6 Å from the defect's centre", "place": "1.6 Å into the amorphous Si₃N₄ from interface 1", "bonds_angstrom": {"O255": 1.639, "N67": 1.748, "N32": 1.764, "N23": 1.779}, "iao_charge": 1.54, "Si 2p shift, eV": {"HSE06": 2.02, "r²SCAN": 1.99, "PBEsol": 1.86}, "parts_of_PBEsol's_shift_eV": {"initial_state": 1.74, "final_state": 0.12}, "change_eV": {"HSE06": 1.4, "r²SCAN": 1.37, "PBEsol": 1.29}, "parts_of_PBEsol's_change_eV": {"initial_state": 1.46, "final_state": -0.17}}, {"atom": "N45", "which": "3.2 Å from the defect's centre", "place": "0.9 Å into the amorphous SiO₂ from interface 1", "bonds_angstrom": {"Si146": 1.718, "Si125": 1.756, "Si110": 1.791}, "bond_angles_degrees": [104, 116, 140], "iao_charge": -1.11, "N 1s shift, eV": {"HSE06": 2.37, "r²SCAN": 2.35, "PBEsol": 2.22}, "parts_of_PBEsol's_shift_eV": {"initial_state": 1.99, "final_state": 0.23}, "change_eV": {"HSE06": 1.86, "r²SCAN": 1.83, "PBEsol": 1.75}, "parts_of_PBEsol's_change_eV": {"initial_state": 1.85, "final_state": -0.1}}], "near_atoms_angstrom": {"Cl265": [0.0, 0.0, 0.0], "Si114": [0.01, -2.1, -0.31], "Si146": [2.15, 0.43, 0.19], "O255": [-1.22, 1.14, -2.19], "O227": [1.13, -2.45, 0.8], "O211": [2.18, 0.22, 1.77], "O254": [2.02, 1.99, -0.18], "O212": [-1.48, -2.44, 0.11], "O217": [-2.43, 0.72, 1.79], "O220": [-2.93, -0.48, -0.97], "N45": [2.96, -0.45, -1.04], "N69": [0.36, -2.56, -1.9], "N32": [1.4, 1.29, -2.69], "Si102": [-2.77, 0.84, -1.84], "O253": [0.09, 1.54, 3.08], "Si135": [-2.98, -1.91, -0.21], "Si108": [-0.17, 1.02, -3.45]}, "PBEsol's initial-state changes of the near atoms' lines, with no hole, eV": {"Si114 2p": 2.04, "Si146 2p": 2.0, "O255 1s": 1.14, "O227 1s": 1.39, "O211 1s": 1.58, "O254 1s": 1.67, "O212 1s": 1.45, "O217 1s": 0.89, "O220 1s": 1.16, "N45 1s": 1.85, "N69 1s": 1.67, "N32 1s": 1.5, "Si102 2p": 1.33, "O253 1s": 0.99, "Si135 2p": 1.14, "Si108 2p": 1.46}}, {"charge": "0", "net_spin_moment_mu_B": 0, "Fermi levels at which our DFT code's HSE06 has it lowest of the charges that stayed at the defect, in eV over the valence edge of amorphous Si₃N₄ where that layer comes nearest, in a gap of 4.44 eV": [2.52, 4.44], "place": "1.9 Å into the amorphous SiO₂ from interface 1", "new_bonds_angstrom": {"N23–Si108": 1.76, "Si114–Cl265": 2.13, "Si146–Cl265": 2.19}, "broken_bonds_angstrom": {"N23–Si188": 3.17}, "atoms_with_a_hole": [{"atom": "Cl265", "which": "added", "place": "1.9 Å into the amorphous SiO₂ from interface 1", "bonds_angstrom": {"Si114": 2.127, "Si146": 2.191}, "bond_angles_degrees": [102], "iao_charge": -0.09, "Cl 2p₃/₂ binding energy from the valence edge of amorphous Si₃N₄, eV": {"HSE06": 200.07, "r²SCAN": 200.65, "PBEsol": 200.73}}, {"atom": "Si108", "which": "3.6 Å from the defect's centre", "place": "1.6 Å into the amorphous Si₃N₄ from interface 1", "bonds_angstrom": {"O255": 1.624, "N67": 1.752, "N23": 1.758, "N32": 1.771}, "iao_charge": 1.55, "Si 2p shift, eV": {"HSE06": 0.88, "r²SCAN": 0.87, "PBEsol": 0.8}, "parts_of_PBEsol's_shift_eV": {"initial_state": 0.67, "final_state": 0.13}, "change_eV": {"HSE06": 0.26, "r²SCAN": 0.25, "PBEsol": 0.22}, "parts_of_PBEsol's_change_eV": {"initial_state": 0.39, "final_state": -0.17}}, {"atom": "N45", "which": "3.2 Å from the defect's centre", "place": "0.8 Å into the amorphous SiO₂ from interface 1", "bonds_angstrom": {"Si146": 1.71, "Si125": 1.769, "Si110": 1.783}, "bond_angles_degrees": [104, 115, 141], "iao_charge": -1.11, "N 1s shift, eV": {"HSE06": 1.62, "r²SCAN": 1.61, "PBEsol": 1.51}, "parts_of_PBEsol's_shift_eV": {"initial_state": 1.28, "final_state": 0.23}, "change_eV": {"HSE06": 1.1, "r²SCAN": 1.09, "PBEsol": 1.03}, "parts_of_PBEsol's_change_eV": {"initial_state": 1.14, "final_state": -0.11}}], "near_atoms_angstrom": {"Cl265": [0.0, 0.0, 0.0], "Si114": [-0.01, -2.11, -0.3], "Si146": [2.14, 0.43, 0.17], "O255": [-1.22, 1.12, -2.18], "O227": [1.11, -2.45, 0.82], "O211": [2.19, 0.23, 1.77], "O254": [2.02, 1.99, -0.19], "O212": [-1.49, -2.43, 0.15], "O220": [-2.9, -0.44, -0.94], "O217": [-2.42, 0.71, 1.83], "N45": [2.96, -0.46, -1.03], "N69": [0.33, -2.58, -1.89], "N32": [1.39, 1.25, -2.68], "O253": [0.1, 1.54, 3.09], "Si102": [-2.81, 0.86, -1.9], "Si135": [-2.98, -1.87, -0.23], "Si108": [-0.2, 0.98, -3.43]}, "PBEsol's initial-state changes of the near atoms' lines, with no hole, eV": {"Si114 2p": 1.33, "Si146 2p": 1.27, "O255 1s": -0.14, "O227 1s": 0.75, "O211 1s": 0.96, "O254 1s": 0.87, "O212 1s": 0.7, "O220 1s": 0.06, "O217 1s": 0.25, "N45 1s": 1.14, "N69 1s": 1.01, "N32 1s": 0.6, "O253 1s": 0.45, "Si102 2p": -0.28, "Si135 2p": 0.35, "Si108 2p": 0.39}}], "agreement_of_the_functionals_on_the_changes": {"margin": 0.1, "all methods": {"on_each_atom's_sign": {"agree": 4, "disagree": 0}, "on_each_pair's_order": {"agree": 6, "disagree": 0}}, "r²SCAN against HSE06": {"on_each_atom's_sign": {"agree": 4, "disagree": 0}, "on_each_pair's_order": {"agree": 6, "disagree": 0}, "mean_difference": -0.02, "mean_absolute_difference_as_percent_of_the_mean_size": 1.7, "mean_absolute_difference_in_changes_between_atoms_as_percent_of_their_mean_size": 1.6}, "PBEsol against HSE06": {"on_each_atom's_sign": {"agree": 4, "disagree": 0}, "on_each_pair's_order": {"agree": 6, "disagree": 0}, "mean_difference": -0.0825, "mean_absolute_difference_as_percent_of_the_mean_size": 7.1, "mean_absolute_difference_in_changes_between_atoms_as_percent_of_their_mean_size": 4.9}}, "median minutes for one hole on 32 CPUs, with each functional starting from the last one's orbitals": {"PBEsol": 3.6, "r²SCAN": 3.9, "HSE06": 16.8}, "run_times": ["single points of the ground state in VASP, in PBEsol, then r²SCAN, then HSE06, 3 runs (264 atoms): 1,331 to 3,114 s each on 32 vCPUs (AMD EPYC, Intel Xeon).", "single points with a core hole in VASP, in PBEsol, then r²SCAN, then HSE06, 17 runs (264 atoms): 1,027 to 1,923 s each on 32 vCPUs (AMD EPYC, Intel Xeon)."]}